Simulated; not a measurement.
{"formula": "YCuMgSe3", "space_group": "P2_1/m", "property": "Bader charges", "method": {"name": "r²SCAN, with Bader's analysis of the density", "program": "our DFT code", "known_error": "In our tests on over 100 crystals, our DFT code's and VASP's mean charges of an element differed by 0.01 e in the median, and by about 0.3 e at most, in perchlorates, where our DFT code's match a calculation with all the electrons."}, "notes": ["Sites are numbered by element in the order of the structure's list, and are given only where an element's atoms differ by 0.05 e or more.", "A Bader charge is not an oxidation state: in a salt it's usually smaller, and in an alloy it also counts how the atoms share the space.", "Our own script averages the atoms' charges, and gives any maximum of the density on a bond between two like atoms of a non-metal or metalloid to those atoms.", "The remaining notes are on the crystal's structure and ground state.", "r²SCAN puts Cu's and Ag's filled d levels too high, so such a compound's gap is typically 0.6 to 1.1 eV too narrow, and can close."], "values": {"mean_charges_e": {"Y": 1.95, "Cu": 0.26, "Mg": 1.69, "Se": -1.3}, "charges_of_unlike_sites_e": {"Se1": -1.35, "Se2": -1.5, "Se3": -1.06}, "mean_basin_volumes_Å3": {"Y": 15.4, "Cu": 12.9, "Mg": 6.0, "Se": 31.5}}, "structure": {"cell": {"a": 7.86, "b": 3.864, "c": 8.672, "beta": 102.26}, "sites": [["Y", "2e", 0.185, 0.25, 0.2451], ["Cu", "2e", 0.0768, 0.25, 0.5764], ["Mg", "2e", 0.6618, 0.25, 0.1612], ["Se", "2e", 0.0919, 0.25, 0.8615], ["Se", "2e", 0.5824, 0.25, 0.8463], ["Se", "2e", 0.7506, 0.25, 0.4873]], "relaxed_in": "r²SCAN", "starting_structure": "a calculated one from the Alexandria database"}, "ground_state": {"method": "r²SCAN", "program": "our DFT code", "energy_above_hull_meV_per_atom": 24, "magnetic_order": "none"}, "run_times": {"this_property": ["Our DFT code, r²SCAN single point with Bader charges (12 atoms, 150 k-points): 29 s on 4 vCPUs (AMD EPYC)."]}}